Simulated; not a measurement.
{"formula": "FeOF", "space_group": "P2_1/c", "property": "relaxed structure and formation energy", "method": {"name": "r²SCAN+U (U = 2.5 eV on Fe)", "program": "dft", "known_error": "On oxides and halides with a U in our tests, it missed measured formation enthalpies by 0.03 eV per atom and volumes by 1% on average. Its competing phases and elements may have used any of our builds. Put on one zero, their energies agreed within 0.13 meV per atom in nine of ten, but about one magnetic run in fifty ended in another state."}, "notes": ["A learned potential took the relaxation's first steps, and DFT finished it. No distortion of lower symmetry was looked for, except any that an order of spins or orbitals brings, so the crystal may be unstable against one.", "The hull is built from a list of measured and predicted phases of these elements, in the same method. Most of those were relaxed by a learned potential and then loosely by DFT, which in a few left the potential's cell as it was.", "The energies of the metals with a U, and of O₂, F₂ and Cl₂, each have a shift that is fitted to measured formation enthalpies.", "In our tests on fluorides of Cr and Co, the method favoured the metal's higher valence by about 0.2 eV per metal atom, which bears on the energy above the hull.", "The formation energy is relative to Fe's fitted energy, O₂'s fitted energy and F₂'s fitted energy.", "In our tests on oxides, the gap in r²SCAN with a U missed measured ones by 0.5 eV on average, and was about as often too wide as too narrow.", "r²SCAN+U can choose the wrong magnetic order, or give one to a crystal that really has none."], "structure": {"cell": {"a": 5.578, "b": 4.687, "c": 5.603, "beta": 114.2}, "sites": [["Fe", "4e", 0.2191, 0.0238, 0.2473], ["O", "4e", 0.0999, 0.1964, 0.908], ["F", "4e", 0.4055, 0.693, 0.1038]], "relaxed_in": "r²SCAN+U (U = 2.5 eV on Fe)", "before_relaxation": {"source": "a calculated one from the Materials Project", "space_group": "P2_1/c", "cell": {"a": 5.546, "b": 4.665, "c": 5.571, "beta": 114.38}, "sites": [["Fe", "4e", 0.2195, 0.0261, 0.2467], ["O", "4e", 0.0995, 0.1972, 0.9055], ["F", "4e", 0.4045, 0.6951, 0.104]]}}, "values": {"formation_energy_eV_per_atom": -2.109, "energy_above_hull_meV_per_atom": 10, "band_gap_eV": 2.64, "gap_is_direct": false, "least_direct_gap_eV": 2.7, "density_g_per_cm3": 4.52, "volume_Å3_per_atom": 11.14, "magnetic_order": "antiferromagnetic", "kind_of_order_is_decided_in_this_method": true, "net_moment_μB_per_formula_unit": 0.0, "dimensions_of_bonding": 3, "is_polar": false, "nearest_neighbours_Å": {"Fe–O": 1.86, "Fe–F": 2.07}, "neighbours": {"Fe": "3 O (1 at 1.86, 1 at 1.92 and 1 at 1.93 Å) and 3 F (1 at 2.07, 1 at 2.10 and 1 at 2.19 Å) [FeO₃F₃ octahedron, uneven bonds, angles 77 to 100°]", "O": "3 Fe (1 at 1.86, 1 at 1.92 and 1 at 1.93 Å)", "F": "3 Fe (1 at 2.07, 1 at 2.10 and 1 at 2.19 Å)"}, "shortest_distances_of_other_pairs_Å": {"Fe–Fe": 2.85}, "lowest_mixture_of_other_formulas": [{"formula": "Fe2O3", "space_group": "R-3c", "share_of_atoms": 0.556, "formation_energy_eV_per_atom": -1.703, "structure_is_from": "the Materials Project"}, {"formula": "FeF3", "space_group": "R-3c", "share_of_atoms": 0.444, "formation_energy_eV_per_atom": -2.638, "structure_is_from": "the Materials Project"}], "energy_above_that_mixture_meV_per_atom": 10}, "measured": ["Measured on FeOF (rutile, P42/mnm): density 4.58 g/cm³ (X-ray density, X-ray cell).", "Measured on FeOF (rutile, P42/mnm): density 4.53 g/cm³ (directly observed density).", "Measured on FeOF (rutile, P42/mnm): density 4.56 g/cm³ (X-ray density, X-ray cell)."], "notes_on_the_results": {"notes": ["Through its 3 O and 3 F, Fe shares edges with 2 Fe, and corners with 8 Fe (Fe–O/F–Fe 125 to 137°).", "Another structure of this formula, one from the Materials Project in space group P4_2/m, lies 8 meV per atom below the crystal. That structure has a formation energy of −2.116 eV per atom and 10.9 Å³ per atom, and is listed with 12 atoms in its primitive cell. On its own mesh of k-points, that structure's gap is 2.8 eV in r²SCAN+U (a full calculation may find another magnetic order, and a gap that differs by about 1 eV).", "Occupations of the d shells' natural orbitals, out of 1 for each spin, with U = 2.5 eV on Fe: Fe, majority 1.00, 0.99 × 4 and minority 0.25, 0.24, 0.12 × 2, 0.07.", "The band gap is indirect, from the zone-boundary point k = (0, 0.5, 0) to Γ. The least direct gap lies at the zone-boundary point k = (0, 0.5, 0). Here k is in the reciprocal axes of the conventional cell."]}, "run_times": {"relaxation_and_ground_state": ["The learned potential PET-OMat, first guess at the structure, which DFT may not use (12 atoms): 12 s on 4 vCPUs (AMD EPYC).", "r²SCAN+U single point, 16 runs: from 6 s (12 atoms, 60 k-points, light settings) to 15 s (12 atoms, 64 k-points, spin-polarised) on 4 vCPUs (AMD EPYC), summing to 2.5 min.", "r²SCAN+U single point, 7 runs (spin-polarised): from 6 s (24 atoms, 32 k-points, light settings) to 16 s (12 atoms, 294 k-points) on 16 vCPUs, summing to 60 s.", "r²SCAN+U relaxation, 3 runs (spin-polarised): from 10 s (12 atoms, 64 k-points, 7 steps) to 18 s (24 atoms, 36 k-points, 8 steps) on 16 vCPUs, summing to 39 s.", "r²SCAN+U single point with band energies, 2 runs (12 atoms, 294 k-points, spin-polarised): 13 s (bands at 15 k-points) and 27 s (bands at 260 k-points) on 16 vCPUs (AMD EPYC).", "Together these used 48 vCPU-minutes."]}}